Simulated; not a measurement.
{"formula": "Cu2In2SeS3", "space_group": "C2", "property": "point defect", "of": {"defect": "Mg on In's site"}, "method": {"name": "HSE06 supercell at one k-point, with the atoms held where r²SCAN left them after a search in PBEsol, and corrected for its size", "program": "VASP 6.6.1, with our DFT code for the band gap and the permittivities, and pydefect 0.10.1 for the correction", "known_error": "Only two deep acceptors' levels were checked, which were 0.06 and 0.13 eV deeper than measured."}, "notes": ["Only the nearest neighbours are listed, so longer bonds may be left out.", "A shallow level's depth isn't the hybrid's own, since the model takes its mass and permittivity from the study in r²SCAN.", "The remaining notes are on the crystal's structure and ground state.", "r²SCAN puts Cu's and Ag's filled d levels too high, so such a compound's gap is typically 0.6 to 1.1 eV too narrow, and can close."], "caution": "Some of these results are doubtful; see the notes after them.", "structure": {"cell": {"a": 12.565, "b": 5.593, "c": 5.586, "beta": 116.28}, "sites": [["Cu", "4c", 0.1324, 0, 0.3984], ["In", "4c", 0.1263, 0.4805, 0.8717], ["Se", "2a", 0, 0.7727, 0], ["S", "2b", 0, 0.2086, 0.5], ["S", "4c", 0.25, 0.7368, 0.7243]], "relaxed_in": "r²SCAN", "starting_structure": "a calculated one from the Open Quantum Materials Database"}, "values": {"host_band_gap_eV": 1.09, "stable_charges": [0, -1], "transition_levels": [{"charges": "0/-1", "above_valence_band_eV": 0.05, "below_conduction_band_eV": 1.04, "kind": "shallow acceptor"}]}, "ground_state": {"method": "r²SCAN", "program": "our DFT code", "energy_above_hull_meV_per_atom": 3, "magnetic_order": "none"}, "notes_on_the_results": {"notes": ["Charges from +1 to −1 were calculated, in a supercell of 48 atoms whose images lie 10.5 Å apart. There, at one mean-value k-point, away from Γ, VASP relaxed six defect structures with PBEsol, and then, with r²SCAN, the best at each charge that the defect held. A relaxation stops, often at its first step in the second functional, once it is predicted to gain under 4 meV more in the first or 8 meV in the second, and that gain is counted. One that runs out of steps may have up to 50 meV left. The size correction (after Kumagai and Oba) uses a static permittivity of 11.1 to 11.9 by axis, from our DFT code's perturbation theory with r²SCAN. That functional gives this crystal a direct gap of only 0.29 eV, so the permittivity is a rough one, from a coarse k-mesh that avoids the points of high symmetry.", "VASP then ran HSE06 on two of the defect's structures and on the perfect cell, with the atoms held. Those are the states that were stable in r²SCAN or might become so, and the hybrid hasn't tested any other charge. The valence-band top is the perfect cell's highest level, moved by r²SCAN's step from its k-point to the true top, and the gap of 1.1 eV is HSE06's by our DFT code.", "As the Fermi level rises through the gap, the defect's charge goes from 0 to −1. (0/−1) is shallow: no deeper state of its hole was found, and a hydrogen-like model with a calculated band mass of 0.47 free-electron masses binds it by roughly 0.047 eV. No positive state was found to be stable in the gap.", "Counting from the valence-band top, the study from r²SCAN's energies, in the same gap, has (0/−1) shallow, about 0.047 eV from the valence-band top by a hydrogen-like model.", "At a charge of −1, it has 3 S at 2.43 Å and 1 Se at 2.54 Å, where In had 3 S at 2.50 Å and 1 Se at 2.59 Å.", "In HSE06 some of the charge is in a band at a charge of 0, so that state is left out.", "These further numbers aren't settled. A state at a charge of 0 isn't counted, since some of the charge is in a band. If it is counted, then by HSE06's own states, at 0 and −1, (0/−1) lies 0.22 eV above the valence-band top. The energy of so spread a hole depends on the cell. At its one k-point, the perfect crystal's highest filled level lies 0.08 eV below the valence-band top, and the hole gains up to 0.12 eV by exchange with itself."]}, "run_times": {"this_property": ["Our DFT code, r²SCAN single point (8 atoms, 48 k-points): 8 s on 4 vCPUs (AMD EPYC).", "Our DFT code, HSE06 single point (8 atoms, 100 k-points): 77 s on 16 vCPUs (AMD EPYC).", "Our DFT code, r²SCAN single point with band energies (8 atoms, 135 k-points, bands at 4 k-points): 17 s on 4 vCPUs (AMD EPYC).", "Our DFT code, r²SCAN DFPT permittivity and Born charges with their ground state (8 atoms, 48 k-points): 1.9 min on 16 vCPUs (AMD EPYC).", "Our DFT code, r²SCAN DFPT Γ-point phonons with their ground state (8 atoms, 48 k-points): 12 min on 16 vCPUs (AMD EPYC).", "pydefect, finite-size charge corrections, 6 runs: 1 to 2 s each on 4 vCPUs (AMD EPYC), summing to 11 s.", "Its runs, timed or not, include those on the perfect crystal, and the semilocal search for the defect's structures."]}}